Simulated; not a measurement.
{"formula": "FeIr4CuGa2", "space_group": "P4/mmm", "property": "optical response and colour of a metal", "method": {"name": "r²SCAN", "program": "dft", "known_error": "In our tests on 21 metals, its reflectance near 633 nm missed the measured one by 4 percentage points in the median, but by 19 to 28 in copper, TiN and AuAl₂, and in an earlier test by 38 in VN."}, "notes": ["The spectrum is that of independent particles, without local fields or spin–orbit coupling. The free electrons' damping isn't calculated, but taken as 0.1 eV. The transitions between bands are smeared by 0.1 eV, and their lifetimes, which would smooth peaks and dips, are left out.", "A reflectance is a flat surface's at normal incidence, and the colour is that of its mirror reflection in daylight. They and ε are means over polarisations. The film is free-standing and has that mean ε, and the sunlight is AM1.5G. The sphere is far smaller than the wavelength, and a value for a range is a mean over photon energy.", "These are the figures of the magnetic order that is given, and can change much with that order. The plasma energy and colour can be far off if the moments are false.", "The lowest plasmon is taken as the first energy at which ε₁ rises through zero with an ε₂ under 2, or under 5 if that zero is sharp. The strongest peak of energy loss can lie far higher. Over 8 eV ε₁ often grazes zero, so the plasmon can be many eV wide, and another zero could have counted. Its energy hasn't been tested against measurement.", "The remaining notes are on the crystal's structure and ground state.", "r²SCAN puts the magnetic metals Cr, Fe and Co too low in energy beside many of their compounds, so one that has been made can seem unstable, most of all where that element is among its competing phases.", "r²SCAN can give a metal moments that are too large, or that the real one lacks, and can choose the wrong order."], "structure": {"cell": {"a": 4.24, "c": 5.994}, "sites": [["Fe", "1a", 0, 0, 0], ["Ir", "4i", 0, 0.5, 0.2495], ["Cu", "1d", 0.5, 0.5, 0.5], ["Ga", "1b", 0, 0, 0.5], ["Ga", "1c", 0.5, 0.5, 0]], "relaxed_in": "r²SCAN", "starting_structure": "a calculated one from the Open Quantum Materials Database"}, "values": {"unscreened_plasma_energy_of_free_electrons_eV": 5.23, "least_unscreened_plasma_energy_over_polarisations_eV": 5.09, "polarisation_of_plasmon_and_onset": "none, as they are those of the mean ε", "lowest_plasmon_eV": 20.5, "interband_onset_eV": null, "reflectance_percent": {"450 nm": 52, "550 nm": 53, "633 nm": 51, "650 nm": 51}, "permittivity_at_633_nm": {"ε1": 5.9, "ε2": 22}, "interband_ε2": {"0.5 eV": 17, "0.75 eV": 14, "1 eV": 23, "1.25 eV": 24, "1.5 eV": 24, "2 eV": 21, "3 eV": 18, "5 eV": 7.2}, "colour_CIELAB": {"L*": 77, "a*": -1, "b*": 0, "C*": 1}, "sunlight_absorbed_by_an_opaque_piece_percent": 44, "daylight_through_a_10_nm_film_percent": 20, "width_of_hyperbolic_range_eV": 0.0, "absorption_of_a_small_sphere_in_water_um2_per_um3": {"400 to 700 nm": 12, "700 to 1350 nm": 5.4}, "mean_interband_ε2_from_800_to_2500_nm": 20}, "ground_state": {"method": "r²SCAN", "program": "dft", "energy_above_hull_meV_per_atom": 13, "magnetic_order": "ferromagnetic"}, "notes_on_the_results": {"notes": ["The free electrons' plasma energy is 5.23 eV (5.3 across c and 5.1 along c). The mean ε₁ first rises through zero at 0.92 eV, but with an ε₂ of 23 that is too damped to count as a plasmon. The lowest zero that is sharp, or has little loss, is the plasmon at 20.50 eV.", "Up to 8 eV, the mean ε₂ of the transitions between bands has local peaks of 26 at 1.2 eV and 8.1 at 6.6 eV. It is already over 1 at 0.3 eV, the lowest energy that is looked at, so no onset is given. A clear window, in which it stays under 1 just above the plasmon, is looked for only where the plasmon lies under 5 eV.", "The absorption of a small sphere of it in water has no strong, clear peak between 0.5 and 5 eV, but rises to 68 μm² per μm³ by 5 eV. The sphere's plasmon needs ε₁ near −3.5 and a small ε₂.", "From 2.80 eV to 3.37 eV, ε₁ is negative for one polarisation and positive for another, and that is the widest of several such stretches. But to count as hyperbolic it has to be larger in size than ε₂ in both, and no such range is 0.05 eV wide. Within that stretch it comes nearest at 2.93 eV, where ε is −1.3 + 18i across c and 1.4 + 19i along c."]}, "run_times": {"this_property": ["r²SCAN single point with independent-particle optics (8 atoms, 784 k-points, 196-point k-mesh for the optics, 128 bands, k·p interpolation between the k-points, spin-polarised): 2.2 min on 4 vCPUs (AMD EPYC)."]}}